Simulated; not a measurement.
{"formula": "CuAlSe2", "space_group": "I-42d", "property": "relaxed structure and ground state", "method": {"name": "MS2", "program": "VASP 6.6.1", "in_general": "The crystal is relaxed with density functional theory in VASP, a plane-wave PAW code, using MS2, a meta-GGA functional, with spin. DFT starts from a learned potential's guess (PET-MAD or PET-OMat) where that lies near the starting structure, and from the starting structure too where the guess goes far. A few collinear magnetic orders are tried wherever a moment survives, and the relaxation keeps the starting symmetry unless such an order lowers it. All this is at 0 K, for perfectly ordered crystals, without zero-point energy, spin–orbit coupling, a Hubbard U or long-range dispersion forces. VASP gives the energies, forces and stresses, and our own optimiser moves the atoms and the cell, with the stress corrected for the finite cutoff. In our tests, runs on one structure settled in states up to 0.17 eV per atom apart, and volumes were up to 8% too small."}, "values": {"volume_Å3_per_atom": 21.4, "density_g_per_cm3": 4.82, "formation_energy_eV_per_atom": -0.643, "band_gap_eV": 1.4, "least_direct_gap_eV": 1.4, "magnetic_order": "none"}, "structure": {"cell": {"a": 5.57, "c": 11.033}, "sites": [["Cu", "4a", 0, 0, 0], ["Al", "4b", 0, 0, 0.5], ["Se", "8d", 0.2512, 0.25, 0.125]], "relaxed_in": "MS2", "starting_structure": "a measured one from the Crystallography Open Database", "before_relaxation": {"space_group": "I-42d", "cell": {"a": 5.617, "c": 10.922}, "sites": [["Cu", "4a", 0, 0, 0], ["Al", "4b", 0, 0, 0.5], ["Se", "8d", 0.26, 0.25, 0.125]]}}, "measured": ["Measured at an unlisted temperature: a = 5.617 Å and c = 10.922 Å (Hahn et al., Zeitschrift für anorganische und allgemeine Chemie 271, 153, 1953; COD 1542202). The relaxed volume is 0.7% smaller. In the measured cell, the relaxed fractional coordinates put every atom within 0.05 Å of its measured place."], "notes_on_the_results": {"notes": ["Relaxed CuAlSe₂: space group I-42d, 8 atoms in the primitive cell, 21.40 Å³ per atom, 4.82 g/cm³", "Neighbours: Cu has 4 Se at 2.41 Å [CuSe₄ tetrahedron]. Al has 4 Se at 2.40 Å [AlSe₄ tetrahedron]. Se has 2 Al at 2.40 Å and 2 Cu at 2.41 Å. The shortest Cu–Cu distance is 3.92 Å, Cu–Al 3.92 Å and Al–Al 3.92 Å.", "Formation energy: −0.643 eV per atom, from fcc Cu (space group Fm-3m), fcc Al (space group Fm-3m) and trigonal Se (space group P3_121).", "Magnetism: no moments survive from a start with parallel spins.", "Band gap (MS2): 1.40 eV, direct, at Γ."]}, "run_times": {"this_calculation": ["VASP, MS2 single point, 2 runs (8 atoms): 2.5 min (147 k-points) and 2.7 min (32 k-points, spin-polarised, light settings) on 4 vCPUs (AMD EPYC).", "The learned potential PET-OMat, finite-difference Hessian to precondition DFT's relaxation (8 atoms): 8 s on 4 vCPUs (AMD EPYC).", "VASP, MS2 relaxation (8 atoms, 32 k-points, 3 steps): 3.6 min on 16 vCPUs (AMD EPYC).", "VASP, MS2 single point with band energies (8 atoms, 75 k-points, bands at 41 k-points): 2.7 min on 16 vCPUs (AMD EPYC).", "Together these used 2.0 vCPU-hours."]}}